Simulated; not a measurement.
{"formula": "Ba2SrWO6", "space_group": "Pn-3", "property": "Bader charges", "method": {"name": "r²SCAN, with Bader's analysis of the density", "program": "our DFT code", "known_error": "In our tests on over 100 crystals, our DFT code's and VASP's mean charges of an element differed by 0.01 e in the median, and by about 0.3 e at most, in perchlorates, where our DFT code's match a calculation with all the electrons."}, "notes": ["A Bader charge is not an oxidation state: in a salt it's usually smaller, and in an alloy it also counts how the atoms share the space.", "Our own script averages the atoms' charges, and gives any maximum of the density on a bond between two like atoms of a non-metal or metalloid to those atoms.", "The values leave out spin–orbit coupling.", "The remaining notes are on the crystal's structure and ground state.", "In a wide-gap oxide of Ti, V, Nb, Ta, Mo or W, the gap in r²SCAN is typically 0 to 15% below the measured edge of absorption, by our tests."], "structure": {"origin_choice": 2, "cell": {"a": 8.601}, "sites": [["Ba", "2a", 0.25, 0.25, 0.25], ["Ba", "6d", 0.25, 0.75, 0.75], ["Sr", "4b", 0, 0, 0], ["W", "4c", 0.5, 0.5, 0.5], ["O", "24h", 0.0232, 0.5261, 0.7787]], "relaxed_in": "r²SCAN", "starting_structure": "a calculated one from the Materials Project"}, "values": {"mean_charges_e": {"Ba": 1.61, "Sr": 1.58, "W": 3.15, "O": -1.32}, "mean_basin_volumes_Å3": {"Ba": 24.1, "Sr": 15.2, "W": 8.5, "O": 14.5}}, "ground_state": {"method": "r²SCAN", "program": "our DFT code", "energy_above_hull_meV_per_atom": 12, "magnetic_order": "none"}, "notes_on_the_results": {"notes": ["The remaining notes are on the crystal's structure and ground state.", "The crystal lies 12 meV per atom above another structure of this formula, one from the Materials Project in space group C2/m."]}, "run_times": {"this_property": ["Our DFT code, r²SCAN single point with Bader charges (40 atoms, 54 k-points): 1.7 min on 4 vCPUs (Intel Xeon)."]}}